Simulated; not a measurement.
{"formula": "HoAu", "space_group": "Cmcm", "property": "Mössbauer parameters", "of": {"nucleus": "197Au"}, "method": {"name": "r²SCAN", "program": "our DFT code", "known_error": "Those of linear gold(I) were 11 to 38% too small, and those of square-planar gold(III) up to 1.9 mm/s off, most of all where the measured one is near zero."}, "notes": ["Spin–orbit coupling is left out, which can move the gradients at and beside Au. In our tests it moved some heavy elements' by next to nothing, and Bi's in Bi₂Se₃ by over half.", "The line was fitted to shifts from −1.47 to +2.45 mm/s, so one outside that range may be further off.", "The remaining notes are on the crystal's structure and ground state.", "Ho is calculated as trivalent, with its 4f electrons held in the core, so their moment and levels are left out. Its PAW file is pslibrary's, regenerated with an added f projector that was set by agreement with VASP.", "The ground state's values with spin–orbit coupling are our DFT code's without it, plus the changes that VASP finds in r²SCAN, since our DFT code can't add it with our PAW files that hold 4f electrons in the core."], "caution": "The crystal's structure or ground state is in some doubt; see the notes after the results.", "structure": {"cell": {"a": 3.697, "b": 10.863, "c": 4.606}, "sites": [["Ho", "4c", 0, 0.1384, 0.25], ["Au", "4c", 0, 0.4113, 0.25]], "relaxed_in": "r²SCAN", "starting_structure": "a calculated one from the Materials Project"}, "values": {"sites": {"Au": {"isomer_shift_mm_per_s": null, "quadrupole_splitting_mm_per_s": 2.28, "Vzz_1e21_V_per_m2": 21.5, "asymmetry": 0.06, "Vzz_axis": "along a"}}}, "ground_state": {"method": "r²SCAN", "program": "our DFT code", "energy_above_hull_meV_per_atom": null, "magnetic_order_without_4f_moments": "none"}, "notes_on_the_results": {"notes": ["The parameters are for atoms at rest. Velocities are for the γ ray of 77.3 keV. The splitting has the sign of eQVzz, for the ground level's tabulated quadrupole moment Q of +547 mb (Stone, IAEA, INDC(NDS)-0833, 2021).", "At Au the isomer shift comes out as +6.76 mm/s.", "By Löwdin's projections in our DFT code, Au's d orbitals hold 9.55 electrons, and dxy + dx²−y² − (dxz + dyz)/2 − dz² is −0.03, with z along the axis of Vzz. These counts move charge from anions to cations, so they compare only between sites with like neighbours, and to about 0.03 electron. A positive imbalance makes Vzz more positive, but uneven p orbitals, which aren't counted, often outweigh it.", "The isomer shift is against a source in Pt, from the density at the nucleus by a straight line that is fitted to the measured shifts of 12 sites. It misses those by nearly a fifth of their range, so the shift isn't given as a value. Any hyperfine field from the 4f moments of Ho is left out.", "The remaining notes are on the crystal's structure and ground state.", "Only estimates put some other structures of this formula higher, so one may still be lower. They rest partly on a stored DFT result in VASP's r²SCAN, shifted by a fit to the scale of our DFT code's r²SCAN, and partly on a structure that a learned potential relaxed, and DFT didn't.", "We don't give the energy above the hull, which is in doubt."]}, "run_times": {"this_property": ["Our DFT code, r²SCAN single point with electric field gradients (4 atoms, 11,520 k-points): 4.0 min on 4 vCPUs (Intel Xeon).", "Our DFT code, r²SCAN single point with electric field gradients on a coarser k-mesh as a check (4 atoms, 4,224 k-points): 41 s on 4 vCPUs (Intel Xeon).", "Our DFT code, r²SCAN single point (4 atoms, 2,160 k-points): 29 s on 4 vCPUs (AMD EPYC).", "Together these used 21 vCPU-minutes."]}}